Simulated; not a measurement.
{"formula": "Na3CdSbSe4", "space_group": "P2_1/c", "property": "refractive index and optical absorption", "method": {"name": "r²SCAN+rVV10 by independent particles, moved to HSE06's gap, without excitons, local fields, phonons or spin–orbit coupling", "program": "dft", "known_error": "In our tests on 54 crystals with direct gaps over 1.2 eV, it missed the refractive index measured below the gap by 3% on average, while Abbe numbers were about a quarter too high, and absorption near the edge was often only half the measured."}, "notes": ["Local fields, which are strong in a molecule or a molecular ion, would lower the index most along its bonds, and can halve the birefringence.", "The onsets share the error of HSE06's gap. In our tests on 150 semiconductors to which it gave 1 to 4 eV, HSE06 missed the measured gap by 0.3 eV on average, and was up to about 1 eV too narrow in ionic ones.", "Coordinates of k are in the reciprocal axes of the conventional cell.", "The remaining notes are on the crystal's structure and ground state.", "The gap in r²SCAN+rVV10 is typically 20 to 30% too narrow, by our tests."], "caution": "Some of these results are doubtful; see the notes after them.", "structure": {"cell": {"a": 7.293, "b": 15.947, "c": 8.28, "beta": 106.6}, "sites": [["Na", "4e", 0.1334, 0.155, 0.2788], ["Na", "4e", 0.2561, 0.564, 0.0638], ["Na", "4e", 0.2703, 0.5635, 0.5702], ["Cd", "4e", 0.3547, 0.7459, 0.8421], ["Sb", "4e", 0.2154, 0.148, 0.8024], ["Se", "4e", 0.0162, 0.0161, 0.757], ["Se", "4e", 0.1198, 0.7473, 0.0332], ["Se", "4e", 0.4277, 0.1087, 0.6055], ["Se", "4e", 0.4338, 0.1138, 0.1061]], "relaxed_in": "r²SCAN+rVV10", "starting_structure": "a measured one from the Crystallography Open Database"}, "values": {"refractive_index_at_long_wavelengths": 2.47, "electronic_permittivity": 6.1, "refractive_index_at_589_nm": 2.72, "refractive_index_at_589_nm_by_polarisation": {"along b": 2.54, "perpendicular to the bc plane": 2.77, "along c": 2.85}, "birefringence_at_long_wavelengths": 0.208, "birefringence_at_589_nm": 0.31, "abbe_number": 6.1, "onset_of_direct_absorption_at_1_per_μm_eV": 2.81, "onset_above_band_gap_eV": 0.23, "onset_of_direct_absorption_at_10_per_μm_eV": 2.91, "direct_absorption_at_589_nm_per_μm": 0, "efficiency_of_an_ideal_solar_cell_0.5_μm_thick_by_direct_absorption_percent": 6.2}, "ground_state": {"method": "r²SCAN+rVV10", "program": "dft", "energy_above_hull_meV_per_atom": 0, "magnetic_order": "none"}, "notes_on_the_results": {"notes": ["Every transition is moved up by 0.41 eV, which makes the least direct gap 2.80 eV, as in HSE06. The band gap in HSE06 is 2.58 eV, and without phonons nothing is absorbed between the two.", "The transition across r²SCAN+rVV10's least direct gap, at a point near k = (0.35, 0.03, 0), is allowed: its Kane energy 2|p|²/m is 1.08 eV, as a mean over polarisations. That is summed over the 2 transitions within about 0.03 eV of the lowest.", "The polarisations' onsets lie close together: their spread, from where one reaches 1 per μm to where all do, is 0.03 eV.", "Up to 10 eV, the mean ε₂, smoothed by 0.1 eV, has peaks of 9.4 at 4.0 eV and 7.8 at 7.0 eV.", "Sunlight (AM1.5G) offers 5.3 mA/cm² above the band gap of 2.58 eV, of which a film 500 nm thick on a mirror, with no reflection at its front, absorbs 3.0 by direct transitions. With only the radiative loss of a perfect absorber with that gap, a film's efficiency would be 6.2%.", "Spin–orbit coupling, which is left out, narrows the least direct gap by 0.08 eV, and may move the onsets by as much. The Abbe number would be lower, with the edge so near to blue light."]}, "run_times": {"this_property": ["HSE06 single point with band energies (36 atoms, 6 k-points, bands at 8 k-points): 80 s on 32 vCPUs (Intel Xeon).", "r²SCAN+rVV10 single point with independent-particle optics (36 atoms, 18 k-points, 418 bands, k·p interpolation between the k-points): 1.8 min on 16 vCPUs (Intel Xeon).", "r²SCAN+rVV10 single point with independent-particle optics (36 atoms, 18 k-points, 1 k-point for the optics, 63 empty bands): 37 s on 16 vCPUs (AMD EPYC).", "Together these used 81 vCPU-minutes."]}}